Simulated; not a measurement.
{"material": "Nb₂AlC on O-terminated diamond(001)", "family": "contacts to diamond", "design": {"semiconductor": "diamond", "face": "(001)", "contact": "Nb2AlC", "termination": "O"}, "name": "Nb₂AlC on O-terminated diamond(001)", "semiconductor": "diamond", "semiconductor_face": "(001)", "contact": "Nb2AlC", "contact_structure": "MAX phase", "contact_space_group": "P6_3/mmc", "spin": "none, so any magnetic order is left out", "terminating_element": "O", "segregated_element": null, "method": "Periodic cells of alternating semiconductor and contact, each with two interfaces and its own orientation of the contact, which takes the strain. The learned potential PET-MAD chose each cell's endings and arrangement. Our DFT code then relaxed all but the semiconductor's middle in r²SCAN (PAW, 480 eV). A barrier joins r²SCAN's Fermi level to the bulk's HSE06 band edges through the electrostatic potential in that middle, with spin–orbit coupling in the valence edge. It and the interface energy are means of the cell's two interfaces. The interface energy is against the bulk semiconductor and the strained contact, whose strain energy is the learned potential's, at the chemical potentials given, which are in the middle of any range that is left free, and against the pure element for any added atoms. That with no reservoir has each cell at the potentials that favour it least, of those that the two crystals allow. A relaxation has settled once its forces are under 0.12 eV/Å and the next step promises under 0.03 eV, or once they are under 0.35 eV/Å and two steps have gained under 0.03 eV.", "check_against_measurements": {"summary": "This method failed its comparison with measurements on such contacts. Against published hole barriers of 38 contacts on bare or terminated diamond, it was 0.62 eV off (root mean square), and 0.31 eV too high on average. The difference between two contacts or terminations was 0.66 eV off, which ties with the 0.67 eV of predicting none. Compounds and interface energies are unchecked. That comparison came before terminated faces were made to keep their order, and a rerun of most of those cases was no better. The calculated gap is 5.30 eV, against a measured 5.47 (as quoted by Baumann and Nemanich, Journal of Applied Physics 83, 2072, 1998). So these values are this method's, and aren't known to be a real contact's.", "properties": {}}, "notes": ["with one cell, the barrier is that of the arrangement found, and another search could give a different one", "the interface energy includes the added atoms' binding, against their own gas or crystal, so it can be negative", "every interface is clean and at 0 K; the search lets the outer 3 to 4 Å of each crystal mix, which for a reactive metal can take up most or all of the contact, as that may be only 11 Å thick", "the search is short and can miss the lowest arrangement, and the barriers have no image lowering or band bending", "the k-mesh is shifted to leave out the zone's centre, so states at a band's very edge aren't sampled; a negative barrier means that the Fermi level lies in the band, and its size is rough", "VASP supplied the band edges' small steps from the k-mesh to the true extrema, and the spin–orbit shift", "each face has one terminating atom for each of its outer atoms, and the search favoured arrangements that keep that layer on it under the contact"], "electron_barrier_eV": 3.51, "hole_barrier_eV": 1.79, "hse06_band_gap_eV": 5.3, "interface_energy_J_per_m2": -4.47, "interface_energy_with_no_reservoir_J_per_m2": -3.29, "values_are": "means over the cells", "cells_without_a_result": 0, "barrier_standard_error_eV": 0.52, "barrier_standard_error_is": "from the 0.52 eV by which such a contact's cells usually scatter", "chemical_potentials_against_the_elements_eV": {"C": 0.0, "Nb": -0.63, "Al": -1.25}, "cells": [{"contact_face": "(0001)", "contact_strains_percent": [-2.7, -6.4], "area_angstrom2": 38.0, "formula": "C153Al10Nb29O12", "electron_barrier_eV": 3.51, "hole_barrier_eV": 1.79, "interface_energy_J_per_m2": -4.47, "rough_electron_barriers_at_the_semiconductors_upper_and_lower_faces_from_the_field_in_its_middle_eV": [3.63, 3.39], "k_mesh": [6, 4, 1], "largest_force_eV_per_angstrom": 0.329, "relaxation_settled": true, "thickest_mixed_layer_angstrom": 0.0, "contact_atoms": 54, "contact_atoms_over_3.6_angstrom_from_the_semiconductors": 45, "structure_from_the_learned_potential": {"lattice_angstrom": [[-5.035, 0.0, 0.0], [-2.518, -7.553, 0.0], [2.941, 3.524, 42.072]], "species": ["Nb", "Nb", "Nb", "Nb", "Nb", "C", "C", "C", "C", "C", "Nb", "Nb", "Nb", "Nb", "Nb", "O", "O", "O", "O", "O", "O", "C", "C", "C", "C", "C", "C", "C", "C", "C", "C", "C", "C", "C", "C", "C", "C", "C", "C", "C", "C", "C", "C", "C", "C", "C", "C", "C", "C", "C", "C", "C", "C", "C", "C", "C", "C", "C", "C", "C", "C", "C", "C", "C", "C", "C", "C", "C", "C", "C", "C", "C", "C", "C", "C", "C", "C", "C", "C", "C", "C", "C", "C", "C", "C", "C", "C", "C", "C", "C", "C", "C", "C", "C", "C", "C", "C", "C", "C", "C", "C", "C", "C", "C", "C", "C", "C", "C", "C", "C", "C", "C", "C", "C", "C", "C", "C", "C", "C", "C", "C", "C", "C", "C", "C", "C", "C", "C", "C", "C", "C", "C", "C", "C", "C", "C", "C", "C", "C", "C", "C", "C", "C", "C", "C", "C", "C", "C", "C", "C", "C", "C", "C", "C", "C", "C", "C", "C", "C", "O", "O", "O", "O", "O", "O", "Nb", "Nb", "Nb", "Nb", "C", "C", "C", "C", "C", "Nb", "Nb", "Nb", "Nb", "Nb", "Al", "Al", "Al", "Al", "Al", "Nb", "Nb", "Nb", "Nb", "Nb", "C", "C", "C", "C", "C", "Nb", "Nb", "Nb", "Nb", "Nb", "Al", "Al", "Al", "Al", "Al"], "cartesian_positions_angstrom": [[-5.516, -6.557, -15.232], [-5.517, -3.517, -15.232], [-2.999, -2.013, -15.202], [-0.48, -0.508, -15.202], [-2.981, -5.037, -15.206], [-7.174, -6.54, -13.891], [-4.719, -5.038, -13.901], [-2.192, -0.527, -13.848], [-2.138, -3.533, -13.89], [-4.71, -1.995, -13.847], [-3.882, -6.538, -12.69], [-3.883, -3.54, -12.69], [-1.41, -2.018, -12.542], [-3.928, -0.503, -12.543], [-6.369, -5.038, -12.494], [-2.453, -6.426, -11.113], [-2.458, -3.65, -11.114], [-5.066, -6.222, -11.052], [-5.061, -3.854, -11.052], [-5.009, -1.412, -10.985], [-2.503, -1.116, -10.984], [-2.507, -3.332, -9.758], [-2.507, -6.751, -9.756], [-5.031, -5.889, -9.734], [-5.027, -4.188, -9.734], [-5.029, -0.896, -9.715], [-2.519, -1.636, -9.714], [-3.765, -6.299, -8.932], [-3.764, -3.773, -8.929], [-1.257, -3.773, -8.923], [-6.292, -6.303, -8.919], [-1.252, -1.266, -8.888], [-3.77, -1.262, -8.881], [-6.358, -5.038, -8.015], [-3.705, -5.039, -8.019], [-1.201, -2.524, -7.996], [-3.825, -2.521, -7.998], [-3.826, -7.555, -8.009], [-6.234, -7.553, -7.998], [-5.031, -5.042, -7.146], [-2.513, -2.524, -7.125], [-5.032, 0.002, -7.129], [-5.028, -7.554, -7.094], [-2.513, -5.037, -7.097], [-5.03, -2.529, -7.093], [-5.033, -6.289, -6.226], [-2.518, -6.299, -6.222], [-2.514, -3.777, -6.221], [-5.031, -3.793, -6.225], [-2.514, -1.268, -6.222], [-5.03, -1.259, -6.225], [-6.292, -6.294, -5.339], [-1.254, -3.784, -5.334], [-3.776, -6.294, -5.336], [-3.772, -3.782, -5.334], [-1.254, -1.261, -5.337], [-3.772, -1.26, -5.336], [-1.257, -2.52, -4.447], [-3.774, -5.04, -4.447], [-3.779, -2.519, -4.448], [-6.296, -7.554, -4.451], [-6.298, -5.042, -4.447], [-3.776, -7.555, -4.449], [-5.036, -5.036, -3.561], [-5.036, -2.518, -3.561], [-2.518, -5.036, -3.561], [-2.518, -2.518, -3.561], [-2.518, 0.0, -3.561], [0.0, 0.0, -3.561], [-5.036, -3.777, -2.67], [-5.036, -1.259, -2.67], [-2.518, -3.777, -2.67], [-2.518, -1.259, -2.67], [-5.036, -6.294, -2.67], [-2.518, -6.294, -2.67], [-3.777, -6.294, -1.78], [-3.777, -3.777, -1.78], [-6.294, -6.294, -1.78], [-6.294, -3.777, -1.78], [-1.259, -1.259, -1.78], [-3.777, -1.259, -1.78], [-3.777, -5.036, -0.89], [-3.777, -2.518, -0.89], [-6.294, -5.036, -0.89], [-1.259, -2.518, -0.89], [-1.259, 0.0, -0.89], [-3.777, 0.0, -0.89], [-2.518, -7.553, 0.0], [-2.518, -5.036, 0.0], [-5.036, -7.553, 0.0], [-5.036, -5.036, 0.0], [-5.036, -2.518, 0.0], [-2.518, -2.518, 0.0], [-2.518, -6.294, 0.89], [-2.518, -3.777, 0.89], [-5.036, -6.294, 0.89], [-5.036, -3.777, 0.89], [-5.036, -1.259, 0.89], [-2.518, -1.259, 0.89], [-3.777, -1.259, 1.78], [-6.294, -6.294, 1.78], [-1.259, -1.259, 1.78], [-3.777, -6.294, 1.78], [-3.777, -3.777, 1.78], [-1.259, -3.777, 1.78], [-6.294, -7.553, 2.67], [-6.294, -5.036, 2.67], [-3.777, -7.553, 2.67], [-3.777, -5.036, 2.67], [-3.777, -2.518, 2.67], [-1.259, -2.518, 2.67], [-2.518, -2.518, 3.561], [-5.036, -7.553, 3.561], [-5.036, -2.518, 3.561], [-2.518, -7.553, 3.561], [-2.518, -5.036, 3.561], [-5.036, -5.036, 3.561], [-5.033, -1.257, 4.448], [-5.038, -3.779, 4.452], [-5.033, -6.292, 4.447], [-2.517, -3.774, 4.453], [-2.514, -6.297, 4.449], [-2.514, -1.259, 4.449], [-3.774, -6.296, 5.335], [-6.294, -3.774, 5.342], [-1.254, -1.252, 5.335], [-3.775, -1.251, 5.333], [-6.291, -6.296, 5.335], [-3.778, -3.777, 5.339], [-3.782, -7.552, 6.229], [-3.776, 0.002, 6.228], [-1.254, -2.508, 6.227], [-3.781, -2.508, 6.221], [-6.293, -5.04, 6.227], [-3.768, -5.041, 6.226], [-2.52, -2.505, 7.097], [-2.52, -7.553, 7.102], [-5.03, -5.044, 7.104], [-5.033, -2.514, 7.13], [-2.521, 0.007, 7.139], [-2.514, -5.042, 7.131], [-5.033, -3.835, 7.992], [-2.515, -3.715, 7.987], [-5.034, -1.194, 8.012], [-2.52, -6.358, 8.015], [-2.522, -1.295, 8.019], [-5.042, -6.254, 8.028], [-1.257, -3.78, 8.888], [-3.772, -3.773, 8.886], [-1.26, -1.251, 8.922], [-6.301, -6.306, 8.928], [-3.779, -1.252, 8.928], [-3.778, -6.298, 8.928], [-0.854, -2.527, 9.704], [-6.704, -5.034, 9.707], [-3.366, -5.021, 9.703], [-4.19, -2.523, 9.703], [-1.633, 0.0, 9.823], [-3.399, 0.0, 9.828], [-1.213, -2.537, 11.022], [-3.726, -5.015, 11.022], [-3.85, -2.51, 11.027], [-6.364, -5.042, 11.029], [-1.196, 0.0, 11.133], [-3.791, -0.004, 11.142], [-5.063, -1.357, 12.393], [-2.538, -6.206, 12.393], [-2.52, -2.958, 12.556], [-5.036, -4.615, 12.561], [-1.71, -1.51, 13.698], [-4.283, -3.029, 13.709], [-4.222, -6.055, 13.708], [-1.765, -4.538, 13.713], [-4.217, -0.006, 13.786], [-3.428, -1.508, 14.987], [-5.948, -6.058, 14.99], [-0.972, -0.007, 14.994], [-5.912, -3.05, 15.078], [-3.395, -4.517, 15.082], [-2.612, -0.007, 17.353], [-2.609, -6.064, 17.344], [-5.131, -4.552, 17.36], [-2.612, -3.013, 17.36], [-5.126, -1.503, 17.344], [-0.916, -0.011, 19.656], [-5.952, -6.053, 19.655], [-3.432, -4.543, 19.654], [-5.949, -3.03, 19.654], [-3.434, -1.521, 19.656], [-1.743, -1.52, 20.949], [-4.261, -0.01, 20.95], [-4.261, -6.052, 20.947], [-1.743, -4.54, 20.947], [-4.26, -3.032, 20.948], [-2.568, -0.009, 22.242], [-2.568, -6.052, 22.24], [-5.086, -4.542, 22.238], [-2.567, -3.032, 22.241], [-5.086, -1.521, 22.239], [-0.866, -0.011, 24.546], [-5.911, -6.046, 24.547], [-3.393, -4.548, 24.547], [-5.901, -3.032, 24.546], [-3.386, -1.521, 24.545]]}, "structure_relaxed_in_r2scan": {"lattice_angstrom": [[-5.035, 0.0, 0.0], [-2.518, -7.553, 0.0], [3.016, 3.506, 42.075]], "species": ["Nb", "Nb", "Nb", "Nb", "Nb", "C", "C", "C", "C", "C", "Nb", "Nb", "Nb", "Nb", "Nb", "O", "O", "O", "O", "O", "O", "C", "C", "C", "C", "C", "C", "C", "C", "C", "C", "C", "C", "C", "C", "C", "C", "C", "C", "C", "C", "C", "C", "C", "C", "C", "C", "C", "C", "C", "C", "C", "C", "C", "C", "C", "C", "C", "C", "C", "C", "C", "C", "C", "C", "C", "C", "C", "C", "C", "C", "C", "C", "C", "C", "C", "C", "C", "C", "C", "C", "C", "C", "C", "C", "C", "C", "C", "C", "C", "C", "C", "C", "C", "C", "C", "C", "C", "C", "C", "C", "C", "C", "C", "C", "C", "C", "C", "C", "C", "C", "C", "C", "C", "C", "C", "C", "C", "C", "C", "C", "C", "C", "C", "C", "C", "C", "C", "C", "C", "C", "C", "C", "C", "C", "C", "C", "C", "C", "C", "C", "C", "C", "C", "C", "C", "C", "C", "C", "C", "C", "C", "C", "C", "C", "C", "C", "C", "C", "O", "O", "O", "O", "O", "O", "Nb", "Nb", "Nb", "Nb", "C", "C", "C", "C", "C", "Nb", "Nb", "Nb", "Nb", "Nb", "Al", "Al", "Al", "Al", "Al", "Nb", "Nb", "Nb", "Nb", "Nb", "C", "C", "C", "C", "C", "Nb", "Nb", "Nb", "Nb", "Nb", "Al", "Al", "Al", "Al", "Al"], "cartesian_positions_angstrom": [[-5.566, -6.539, -15.229], [-5.57, -3.512, -15.229], [-3.043, -1.995, -15.192], [-0.532, -0.498, -15.193], [-3.038, -5.022, -15.199], [-7.261, -6.531, -13.903], [-4.768, -5.026, -13.893], [-2.241, -0.507, -13.852], [-2.226, -3.523, -13.895], [-4.761, -1.994, -13.869], [-3.952, -6.537, -12.681], [-3.952, -3.516, -12.685], [-1.463, -2.03, -12.55], [-3.982, -0.482, -12.556], [-6.442, -5.034, -12.519], [-2.454, -6.43, -11.142], [-2.456, -3.63, -11.143], [-5.077, -6.217, -11.036], [-5.062, -3.854, -11.033], [-5.02, -1.407, -10.998], [-2.506, -1.107, -10.997], [-2.507, -3.333, -9.772], [-2.507, -6.741, -9.776], [-5.03, -5.883, -9.728], [-5.027, -4.188, -9.724], [-5.037, -0.896, -9.724], [-2.521, -1.623, -9.725], [-3.764, -6.301, -8.943], [-3.764, -3.769, -8.938], [-1.259, -3.77, -8.926], [-6.297, -6.295, -8.93], [-1.257, -1.259, -8.896], [-3.774, -1.258, -8.894], [-6.358, -5.032, -8.017], [-3.703, -5.034, -8.022], [-1.205, -2.518, -8.01], [-3.822, -2.52, -8.015], [-3.827, -7.552, -8.013], [-6.236, -7.551, -8.008], [-5.034, -5.033, -7.149], [-2.516, -2.518, -7.134], [-5.034, -0.001, -7.133], [-5.029, -7.552, -7.097], [-2.511, -5.032, -7.1], [-5.031, -2.522, -7.106], [-5.034, -6.287, -6.236], [-2.519, -6.299, -6.234], [-2.517, -3.769, -6.228], [-5.036, -3.781, -6.229], [-2.516, -1.265, -6.222], [-5.036, -1.256, -6.223], [-6.294, -6.293, -5.344], [-1.261, -3.78, -5.333], [-3.777, -6.29, -5.341], [-3.775, -3.778, -5.335], [-1.258, -1.261, -5.332], [-3.776, -1.256, -5.336], [-1.256, -2.518, -4.446], [-3.774, -5.036, -4.447], [-3.779, -2.515, -4.449], [-6.294, -7.551, -4.449], [-6.296, -5.04, -4.449], [-3.776, -7.551, -4.451], [-5.036, -5.036, -3.561], [-5.036, -2.518, -3.561], [-2.518, -5.036, -3.561], [-2.518, -2.518, -3.561], [-2.518, 0.0, -3.561], [0.0, 0.0, -3.561], [-5.036, -3.777, -2.67], [-5.036, -1.259, -2.67], [-2.518, -3.777, -2.67], [-2.518, -1.259, -2.67], [-5.036, -6.294, -2.67], [-2.518, -6.294, -2.67], [-3.777, -6.294, -1.78], [-3.777, -3.777, -1.78], [-6.294, -6.294, -1.78], [-6.294, -3.777, -1.78], [-1.259, -1.259, -1.78], [-3.777, -1.259, -1.78], [-3.777, -5.036, -0.89], [-3.777, -2.518, -0.89], [-6.294, -5.036, -0.89], [-1.259, -2.518, -0.89], [-1.259, 0.0, -0.89], [-3.777, 0.0, -0.89], [-2.518, -7.553, 0.0], [-2.518, -5.036, 0.0], [-5.036, -7.553, 0.0], [-5.036, -5.036, 0.0], [-5.036, -2.518, 0.0], [-2.518, -2.518, 0.0], [-2.518, -6.294, 0.89], [-2.518, -3.777, 0.89], [-5.036, -6.294, 0.89], [-5.036, -3.777, 0.89], [-5.036, -1.259, 0.89], [-2.518, -1.259, 0.89], [-3.777, -1.259, 1.78], [-6.294, -6.294, 1.78], [-1.259, -1.259, 1.78], [-3.777, -6.294, 1.78], [-3.777, -3.777, 1.78], [-1.259, -3.777, 1.78], [-6.294, -7.553, 2.67], [-6.294, -5.036, 2.67], [-3.777, -7.553, 2.67], [-3.777, -5.036, 2.67], [-3.777, -2.518, 2.67], [-1.259, -2.518, 2.67], [-2.518, -2.518, 3.561], [-5.036, -7.553, 3.561], [-5.036, -2.518, 3.561], [-2.518, -7.553, 3.561], [-2.518, -5.036, 3.561], [-5.036, -5.036, 3.561], [-5.036, -1.254, 4.45], [-5.035, -3.778, 4.449], [-5.035, -6.295, 4.448], [-2.518, -3.777, 4.45], [-2.52, -6.295, 4.449], [-2.518, -1.26, 4.449], [-3.778, -6.292, 5.338], [-6.294, -3.779, 5.338], [-1.26, -1.258, 5.341], [-3.775, -1.256, 5.34], [-6.295, -6.291, 5.339], [-3.776, -3.777, 5.336], [-3.784, -7.55, 6.232], [-3.772, 0.002, 6.234], [-1.254, -2.514, 6.228], [-3.782, -2.515, 6.225], [-6.295, -5.038, 6.232], [-3.775, -5.038, 6.231], [-2.519, -2.505, 7.101], [-2.52, -7.552, 7.099], [-5.037, -5.047, 7.112], [-5.035, -2.512, 7.131], [-2.518, -0.006, 7.149], [-2.516, -5.033, 7.135], [-5.04, -3.832, 7.994], [-2.521, -3.712, 7.993], [-5.04, -1.192, 8.014], [-2.521, -6.358, 8.012], [-2.517, -1.302, 8.034], [-5.037, -6.259, 8.033], [-1.263, -3.781, 8.897], [-3.779, -3.776, 8.892], [-1.257, -1.25, 8.936], [-6.303, -6.302, 8.934], [-3.784, -1.249, 8.934], [-3.775, -6.304, 8.934], [-0.861, -2.527, 9.71], [-6.708, -5.034, 9.716], [-3.378, -5.028, 9.708], [-4.189, -2.523, 9.712], [-1.637, 0.001, 9.823], [-3.404, 0.003, 9.817], [-1.213, -2.548, 11.028], [-3.741, -5.016, 11.024], [-3.856, -2.518, 11.039], [-6.387, -5.035, 11.045], [-1.206, -0.003, 11.133], [-3.824, -0.004, 11.123], [-5.052, -1.365, 12.418], [-2.534, -6.206, 12.417], [-2.498, -2.992, 12.536], [-5.018, -4.584, 12.541], [-1.715, -1.52, 13.696], [-4.25, -3.027, 13.724], [-4.229, -6.052, 13.702], [-1.734, -4.55, 13.726], [-4.244, -0.009, 13.806], [-3.435, -1.524, 14.999], [-5.953, -6.053, 14.996], [-0.978, -0.014, 15.037], [-5.912, -3.055, 15.079], [-3.394, -4.521, 15.084], [-2.639, -0.01, 17.353], [-2.624, -6.061, 17.347], [-5.142, -4.554, 17.364], [-2.622, -3.015, 17.364], [-5.141, -1.512, 17.348], [-0.91, -0.01, 19.651], [-5.948, -6.053, 19.652], [-3.424, -4.543, 19.653], [-5.942, -3.029, 19.655], [-3.428, -1.519, 19.654], [-1.727, -1.521, 20.961], [-4.245, -0.01, 20.961], [-4.245, -6.053, 20.957], [-1.725, -4.541, 20.959], [-4.243, -3.032, 20.96], [-2.543, -0.011, 22.271], [-2.545, -6.054, 22.268], [-5.062, -4.544, 22.266], [-2.544, -3.031, 22.271], [-5.061, -1.521, 22.268], [-0.821, -0.008, 24.561], [-5.868, -6.042, 24.559], [-3.349, -4.551, 24.562], [-5.855, -3.027, 24.56], [-3.347, -1.523, 24.558]]}}], "notes_on_the_results": {"notes": ["the search could add or remove atoms at the chemical potentials given, as if from a reservoir, and the interface energy includes what that gained; had the two crystals been their only source, with pure elements left over, the same cells would give −3.29 J/m², or less if those elements reacted in turn"]}, "run_times": ["structure search with the learned potential PET-MAD (204 atoms): 2,111 s on 16 vCPUs (AMD EPYC).", "r²SCAN relaxation in our DFT code (204 atoms): 230 s on 16 vCPUs (AMD EPYC).", "r²SCAN single point in our DFT code (204 atoms): 530 s on 16 vCPUs (AMD EPYC)."]}